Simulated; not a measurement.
{"formula": "CuSe", "space_group": "P6_3/mmc", "property": "Bader charges", "method": {"name": "r²SCAN, with Bader's analysis of the density", "program": "our DFT code", "known_error": "In our tests on over 100 crystals, our DFT code's and VASP's mean charges of an element differed by 0.01 e in the median, and by about 0.3 e at most, in perchlorates, where our DFT code's match a calculation with all the electrons."}, "notes": ["Sites are numbered by element in the order of the structure's list, and are given only where an element's atoms differ by 0.05 e or more.", "A Bader charge is not an oxidation state: in a salt it's usually smaller, and in an alloy it also counts how the atoms share the space.", "Our own script averages the atoms' charges, and gives any maximum of the density on a bond between two like atoms of a non-metal or metalloid to those atoms.", "Electrons between the atoms, as in an electride, count as an atom's unless the density has a maximum there."], "structure": {"cell": {"a": 3.985, "c": 17.351}, "sites": [["Cu", "2c", "1/3", "2/3", 0.25], ["Cu", "4f", "1/3", "2/3", 0.6077], ["Se", "2d", "1/3", "2/3", 0.75], ["Se", "4e", 0, 0, 0.0693]], "relaxed_in": "r²SCAN", "starting_structure": "a calculated one from the Materials Project"}, "values": {"mean_charges_e": {"Cu": 0.44, "Se": -0.44}, "charges_of_unlike_sites_e": {"Se1": -0.67, "Se2": -0.33}, "mean_basin_volumes_Å3": {"Cu": 14.8, "Se": 25.0}}, "ground_state": {"method": "r²SCAN", "program": "our DFT code", "energy_above_hull_meV_per_atom": 22, "magnetic_order": "none"}, "notes_on_the_results": {"notes": ["The remaining notes are on the crystal's structure and ground state.", "The crystal lies 22 meV per atom above another structure of this formula, one from our own calculations in space group P-3m1."]}, "run_times": {"this_property": ["Our DFT code, r²SCAN single point with Bader charges (12 atoms, 441 k-points): 32 s on 4 vCPUs (AMD EPYC)."]}}